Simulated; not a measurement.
{"formula": "Ba5Er8Zn4O21", "space_group": "I4/m", "property": "band gap", "method": {"name": "HSE06, without phonons or spin–orbit coupling", "program": "our DFT code"}, "notes": ["Real 4f levels can lie within the gap, and absorb light below it.", "Coordinates of k are in the reciprocal axes of the conventional cell.", "The remaining notes are on the crystal's structure and ground state.", "Er is calculated as trivalent, with its 4f electrons held in the core, so their moment and levels are left out. Its PAW file is pslibrary's, regenerated with an added f projector that was set by agreement with VASP."], "values": {"band_gap_eV": 4.93, "gap_type": "indirect", "valence_top_at": "zone-boundary point k = (1, 0, 0)", "conduction_bottom_at": "zone-boundary point k = (0.5, 0.5, 0)", "least_direct_gap_eV": 4.99, "least_direct_gap_at": "zone-boundary point k = (0.5, 0.5, 0)"}, "structure": {"cell": {"a": 13.642, "c": 5.661}, "sites": [["Ba", "2a", 0, 0, 0], ["Ba", "8h", 0.1398, 0.4641, 0], ["Er", "8h", 0.168, 0.7525, 0], ["Er", "8h", 0.3577, 0.5881, 0], ["Zn", "8h", 0.0405, 0.2498, 0], ["O", "2b", 0, 0, 0.5], ["O", "8h", 0.0386, 0.6294, 0], ["O", "16i", 0.0482, 0.8226, 0.2502], ["O", "16i", 0.1481, 0.2574, 0.2481]], "relaxed_in": "r²SCAN", "starting_structure": "a measured one from the Crystallography Open Database"}, "ground_state": {"method": "r²SCAN", "program": "our DFT code", "energy_above_hull_meV_per_atom": 0, "band_gap_eV": 3.9, "magnetic_order_without_4f_moments": "none"}, "notes_on_the_results": {"on_the_method": {"known_error": "In our tests on crystals other than halides to which it gave 4 to 6 eV, HSE06 missed 14 measured band gaps by 0.4 eV on average, nearly always too narrow, and 28 edges of absorption by as much, either way."}}, "run_times": {"this_property": ["Our DFT code, HSE06 single point with band energies (38 atoms, 24 k-points, bands at 1 k-point): 6.1 min on 16 vCPUs (AMD EPYC)."]}}